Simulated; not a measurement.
{"subject": "ZnO with Be on 6.25% of the Zn sites (2.6×10²¹ cm⁻³)", "series": ["Dopants on 6.25% of the Zn sites of ZnO (2.6×10²¹ cm⁻³)", "Be on Zn in ZnO"], "host": {"name": "ZnO", "space_group": "P6_3mc", "conventional_vectors_ang": {"a": [3.235, 0.0, 0.0], "b": [-1.618, 2.802, 0.0], "c": [0.0, 0.0, 5.212]}, "about": "Its lattice was relaxed beforehand in our DFT code, with r²SCAN.", "conduction_edge_at": "Γ", "valence_edge_at": "Γ"}, "cell": {"about": "One neutral dopant in a periodic cell with the undoped lattice, so the dopants form an ordered array, all of them substitutional, with no pairs, clusters or compensating defects. It doesn't show whether so much can be dissolved, or how much of it would be active in a real sample. In particular, one neutral dopant can't form a negative DX centre by taking another's electron.", "formula": "Zn15O16Be", "nearest_dopants_apart_ang": 6.5, "vectors_ang": [[6.471, 0.0, 0.0], [3.235, 5.604, 0.0], [0.0, 0.0, 10.423]]}, "structure": {"method": "r²SCAN in VASP 6.6.1 (our patched build), on a k-mesh of 4×4×4, shifted off Γ, with our own optimiser. PBEsol first relaxed 6 starts with no symmetry in a cell of 72 atoms: the dopant on its site, with its neighbours moved out or in, with a bond broken in either of two ways, and shaken. r²SCAN then relaxed the lowest few there, each with the symmetry that it nearly had, and the best once more with no symmetry and a bond stretched. The lowest, and up to three others that might be lower at this concentration, were then relaxed in this cell. A form with less symmetry is taken only if it's lower by about 0.03 eV. In r²SCAN, a dopant whose valence differs from the replaced atom's began with a moment, and unless one is given lost it, or was lower without it. A hybrid's own relaxation, which wasn't run, might trap a carrier that this leaves free.", "site": "Zn site, beside 4 O", "point_group": "3m", "keeps_the_site's_symmetry": true, "dopant's_move_ang": 0.04, "bonds_ang": ["O 1.682", "O 1.760", "O 1.760", "O 1.760"], "the_replaced_atom's_bonds_ang": ["O 1.971", "O 1.971", "O 1.971", "O 1.978"], "atoms_near_the_dopant_ang": ["Be 0.000 0.000 0.000", "O 0.000 0.000 1.682", "O -1.444 -0.834 -0.562", "O 0.000 1.668 -0.562", "O 1.444 -0.834 -0.562", "Zn -1.586 -0.916 2.496", "Zn 0.000 1.832 2.496", "Zn 1.586 -0.916 2.496", "Zn -1.588 -0.917 -2.564", "Zn 0.000 1.834 -2.564", "Zn 1.588 -0.917 -2.564"]}, "lattice_strain": {"method": "r²SCAN in VASP 6.6.1 (our patched build): the doped cell's stress, less the undoped cell's and corrected for the plane waves' cutoff and the forces left on its atoms, over the host's stiffness. This is the strain that would free the cell, to first order, averaged over the dopant's orientations. It includes the free carriers' own effect. The bands below are at the undoped lattice, and the gap's further change is the undoped host's under this strain, in r²SCAN.", "known_error": "Against measured lattices, for 17 dopants in Si, Ge, diamond, GaAs, GaSb and two oxides, the median error in the strain over the dopants' density was 0.25 Å³, or 9%, with every sign right, which passed our check. In those oxides, Nb's in SrTiO₃ was 1% too large, and Sn's in In₂O₃ 37% too small. It has no layered host.", "mean_linear_strain_percent": -0.986, "by_axis_percent": {"across c": -1.016, "along c": -0.927}, "linear_strain_over_the_dopants'_density_ang3": -3.73, "gap's_further_change_eV": 0.043}, "bands": {"method": "Each method is a self-consistent run in VASP 6.6.1 (our patched build) on the structure above, with a Gaussian smearing of 0.08 eV and no spin–orbit coupling. Our own script unfolds its orbitals by projecting them on the host's Bloch states. A doped cell's band edge is where most of the weight of the host's edge state has gone, so the dopant's own states may lie in the gap beyond it. Where the dopant splits degenerate states, an edge or valley is the mean of those that fold onto one k-point of the cell. Changes are from the same cell with no dopant, and an edge's own shift is against the mean potential at the cores of the host's atoms beyond the dopant's neighbours. A share on an atom is that of the weight within all the atoms' spheres. Carriers count as free where over half of their orbital (or 35%, if that gives a whole number of them) lies on the host's few states nearest the edge, or nearly all on its nearest dozen, and the edge itself holds some. Two filled orbitals that share one such state evenly count as one. The plane waves reach 430 eV, with the PAW files Be_GW, O_GW and Zn_GW. The array folds host states near the conduction edge onto each other, and the dopant's self-consistent potential mixes them. The scattering potential is the root-mean-square matrix element between those that first become nearly level, about 1.05 eV from the edge and 0.60 Å⁻¹ apart, times the cell's volume. Where a second band is nearly level at the same wavevector, the mean includes the element with it too, which may be zero by symmetry. In the Born approximation the rate of scattering between them goes as its square. It isn't a mobility, and says nothing of scattering between other states. It's left out where the dopant mixes them strongly with further levels.", "known_error": "For 11 isovalent dopants in tetrahedral hosts and In₂O₃, HSE06's change of gap, with the lattice free, always had the measured sign, and a median error of 0.02 eV, or 18% (15 to 34% in the meta-GGAs). It missed our check on the differences between one host's dopants. In our tests on F in ZnO and Al in Si, a cutoff of 620 eV with finer grids moved the meta-GGAs' change of gap, Fermi level and mass by at most 1%. For Al in 54 atoms of Si, a finer k-mesh moved HSE06's by 3%, 1% and under 1%. The array's shape matters. For 147 dopants in two shapes of cell, scaled to one concentration, r²SCAN's change of gap differed by a median of 0.012 eV (28% of it), and for one in ten by over 0.04 eV, or more than its own size.", "HSE06, a screened hybrid": {"k_mesh": "3×3×3, through Γ", "spin": "It was run without spin.", "outcome": "It gives no free carriers.", "undoped_gap_eV": 2.514, "gap_change_eV": 0.089, "conduction_edge": {"shift_eV": 0.034, "weight_kept_percent": 99, "on_the_dopant_percent": 1.8}, "valence_edge": {"shift_eV": -0.055, "weight_kept_percent": 88, "on_the_dopant_percent": 0.0}, "gap_between_the_cell's_filled_and_empty_bands_at_the_k_points_run_eV": 2.603, "conduction_band_at_the_level_that_one_electron_for_each_dopant_would_reach": {"slope_over_the_undoped_band's": 0.96, "with_only_the_seven_nearest_put_down_to_the_array": 0.96, "with_the_array's_own_slowing": 0.95, "weight_kept_percent": 95, "on_the_dopant_percent": 1.2, "mostly_in_its_shell": "s", "on_the_replaced_atom_when_undoped_percent": 2.7}, "scattering_potential_for_electrons_eV_ang3": 37.0}, "r²SCAN, a meta-GGA": {"k_mesh": "6×6×6, shifted off Γ", "spin": "It was run without spin.", "outcome": "It gives no free carriers.", "undoped_gap_eV": 1.232, "gap_change_eV": 0.116, "conduction_edge": {"shift_eV": 0.044, "weight_kept_percent": 99, "on_the_dopant_percent": 1.9}, "valence_edge": {"shift_eV": -0.072, "weight_kept_percent": 87, "on_the_dopant_percent": 0.0}, "gap_between_the_cell's_filled_and_empty_bands_at_the_k_points_run_eV": 1.349, "conduction_band_at_the_level_that_one_electron_for_each_dopant_would_reach": {"slope_over_the_undoped_band's": 0.96, "with_only_the_seven_nearest_put_down_to_the_array": 0.96, "with_the_array's_own_slowing": 0.95, "weight_kept_percent": 95, "on_the_dopant_percent": 1.1, "mostly_in_its_shell": "s", "on_the_replaced_atom_when_undoped_percent": 2.6}, "scattering_potential_for_electrons_eV_ang3": 33.0}, "TASK, a meta-GGA made for band gaps": {"k_mesh": "6×6×6, shifted off Γ", "spin": "It was run without spin.", "outcome": "It gives no free carriers.", "undoped_gap_eV": 2.068, "gap_change_eV": 0.12, "conduction_edge": {"shift_eV": 0.047, "weight_kept_percent": 99, "on_the_dopant_percent": 1.7}, "valence_edge": {"shift_eV": -0.073, "weight_kept_percent": 87, "on_the_dopant_percent": 0.0}, "gap_between_the_cell's_filled_and_empty_bands_at_the_k_points_run_eV": 2.187, "conduction_band_at_the_level_that_one_electron_for_each_dopant_would_reach": {"slope_over_the_undoped_band's": 0.96, "with_only_the_seven_nearest_put_down_to_the_array": 0.96, "with_the_array's_own_slowing": 0.94, "weight_kept_percent": 95, "on_the_dopant_percent": 1.1, "mostly_in_its_shell": "s", "on_the_replaced_atom_when_undoped_percent": 2.7}, "scattering_potential_for_electrons_eV_ang3": 39.0}, "LAK, a meta-GGA made for gaps and bonding": {"k_mesh": "6×6×6, shifted off Γ", "spin": "It was run without spin.", "outcome": "It gives no free carriers.", "undoped_gap_eV": 1.464, "gap_change_eV": 0.105, "conduction_edge": {"shift_eV": 0.035, "weight_kept_percent": 99, "on_the_dopant_percent": 1.9}, "valence_edge": {"shift_eV": -0.07, "weight_kept_percent": 87, "on_the_dopant_percent": 0.0}, "gap_between_the_cell's_filled_and_empty_bands_at_the_k_points_run_eV": 1.569, "conduction_band_at_the_level_that_one_electron_for_each_dopant_would_reach": {"slope_over_the_undoped_band's": 0.96, "with_only_the_seven_nearest_put_down_to_the_array": 0.96, "with_the_array's_own_slowing": 0.95, "weight_kept_percent": 95, "on_the_dopant_percent": 1.1, "mostly_in_its_shell": "s", "on_the_replaced_atom_when_undoped_percent": 2.7}, "scattering_potential_for_electrons_eV_ang3": 34.0}, "agreement": "The methods agree on the number of free carriers. At the undoped lattice the gap widens in HSE06, r²SCAN, TASK and LAK."}, "run_times": ["PBEsol relaxation of a doped cell in VASP, 6 runs (72 atoms): 429 to 1,458 s each on 8 vCPUs (AMD EPYC, Intel Xeon).", "r²SCAN relaxation of a doped cell in VASP, 2 runs (72 atoms): 831 to 1,735 s each on 32 vCPUs (AMD EPYC, Intel Xeon).", "r²SCAN relaxation of a doped cell in VASP (32 atoms): 632 s on 16 vCPUs (Intel Xeon).", "r²SCAN stress of the doped cell in VASP (32 atoms): 495 s on 16 vCPUs (AMD EPYC).", "r²SCAN stress of the undoped cell in VASP (32 atoms): 1,227 s on 16 vCPUs (AMD EPYC).", "r²SCAN bands of the doped cell in VASP (32 atoms): 570 s on 16 vCPUs (Intel Xeon).", "r²SCAN bands of the undoped cell in VASP (32 atoms): 494 s on 16 vCPUs (AMD EPYC).", "TASK bands of the doped cell in VASP (32 atoms): 1,209 s on 16 vCPUs (Intel Xeon).", "TASK bands of the undoped cell in VASP (32 atoms): 482 s on 16 vCPUs (AMD EPYC).", "LAK bands of the doped cell in VASP (32 atoms): 735 s on 16 vCPUs (AMD EPYC).", "LAK bands of the undoped cell in VASP (32 atoms): 256 s on 16 vCPUs (AMD EPYC).", "HSE06 bands of the doped cell in VASP (32 atoms): 2,432 s on 32 vCPUs (AMD EPYC).", "HSE06 bands of the undoped cell in VASP (32 atoms): 2,194 s on 32 vCPUs (Intel Xeon)."]}